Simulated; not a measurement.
{"property": "XPS core-level shifts at a defect", "host": "bixbyite In₂O₃", "formula": "In2O3", "space_group": "Ia-3", "defect": "Ge on a site of In next to an interstitial F", "symbol": "Ge_In–F_i(0)", "charge": 0, "series": ["Core-level shifts of F in bixbyite In₂O₃", "Core-level shifts of Ge in bixbyite In₂O₃", "Core-level shifts of the host's atoms around a guest on a site of In next to an interstitial F in bixbyite In₂O₃"], "method": "Every value is calculated by DFT, and not measured, in the plane-wave PAW program VASP 6.6.1. The cell has 160 sites, on a lattice from r²SCAN in our DFT code, with one mean-value k-point, a cutoff of 410 eV, a finer grid for the density than usual and the PAW files F, Ge_d_GW, In_d and O. The start is the lowest state of this charge in an earlier search of many sites, shapes and spins, in r²SCAN and HSE06. Its relaxation is in the meta-GGA r²SCAN, as a closed shell. That state's bonds, charges and core levels are used to choose at most three atoms, within 5.5 Å of the defect. On that structure, r²SCAN, the screened hybrid HSE06 and the GGA PBEsol give each one's binding energy as the difference of two total energies (ΔSCF), without and with a whole core hole. Its electron leaves the cell, the valence electrons relax, and the atoms and the other core electrons are held. The hole has no spin, and there is no spin–orbit coupling. Such an energy holds a constant of the PAW file, so only its shift is given, from a reference in the same supercell. Our own code aligns each cell with the perfect one by its far atoms' core levels, and takes out the potential of a charged defect's images, as Kumagai and Oba's point charges (Phys. Rev. B 89, 195205) in the crystal's calculated static permittivity. Bader charges are from critic2, with the smooth valence density summed in the whole density's basins, so they can differ from all-electron ones. The warm-ups start from neutral atoms' density, which in a charged cell draws a harmless warning from VASP's mixer (BRMIX).", "definitions": "A positive shift is to a higher binding energy. It's that between two peaks of one sample, with one Fermi level, in the limit of few defects. A defect that moves the Fermi level also moves all the peaks together, which isn't counted. A charged defect's own potential is counted, with no screening by free carriers or by a nearby defect of the other sign. The initial-state part is from the Kohn–Sham core level in the ground state, and the screening part is the rest, which is negative where the electrons screen the hole better than at the reference. The final state is the one that an SCF with a closed shell reached, and there are no satellites, widths or intensities. Few atoms lie beside a dilute defect, so a shift doesn't show that its peak could be seen. A small v is a vacancy.", "lab_check": "This method missed its lab check, whose mark was a mean miss of 25%. On 36 shifts of a host's atom with one or two known bonds changed, r²SCAN's mean miss was 0.63 eV, or 56% of the measured shifts' mean size (59% in HSE06 and 52% in PBEsol). Of the 34 that were measured at 0.3 eV or more, it gave 33 the right sign and 1 almost no shift, but it gave the smaller shift of Si–H in silicon the wrong sign. All are lines of O, C, Si, Ge or As, so no metal's line was checked, and none was measured at a lone defect in a bulk crystal. They are of the same bond at a surface, at an interface or in a film, where its strain, screening and charge differ. Our shift was too large in 13 of the 14 where our defect was charged (mostly O–H), and too small in 15 of the 22 where it was neutral. On 6 shifts between two forms of a guest, mostly in heavily doped or implanted samples, r²SCAN's mean miss was 2.55 eV (89%), with every sign right. Most of that miss is from two shifts in SiO₂ between forms of opposite charge, which it made about 2.5 times too large.", "known_error": "In our tests in r²SCAN, a cell about twice as large moved 35 shifts at 16 charged defects by a mean 0.02 eV (1.5% of their mean size) and at most 0.08, and 12 shifts at 6 neutral ones by a mean 0.04 eV (6%) and at most 0.15, at a deep defect in silicon. A cutoff of 600 eV with harder PAW files for the light elements moved 20 shifts by a mean 0.01 eV (0.7%). Like atoms' core levels in the perfect cells differ by up to 0.04 eV, and mostly by under 0.01, so a shift of under 0.1 eV means little. Searching 61 defects again, with three times the random moves, found a lower state at 7 of their 183 stable charges (4%).", "lines": [{"line": "F 1s", "atom": "F1", "which": "the defect's own F", "neighbours_in_r²SCAN": "4 In at 2.17 to 2.68 Å and 6 O at 2.43 to 2.71 Å", "Bader_charge_in_r²SCAN_e": -0.8, "against": "the line of F_O(+1) in the same crystal", "shift_eV": {"r²SCAN": -1.71, "HSE06": -1.76, "PBEsol": -1.55}, "agreement_between_methods": "The three methods agree on the sign. They span 0.21 eV, or 13% of their mean size.", "parts_in_r²SCAN_eV": {"initial_state": -1.89, "screening": 0.18}, "alignment_and_images_included_in_r²SCAN_eV": -0.33, "reference_sites_in_r²SCAN": [{"neighbours": "4 In at 2.23 to 2.42 Å and 5 O at 2.75 to 2.84 Å", "Bader_charge_e": -0.81}]}, {"line": "Ge 2p", "atom": "Ge2", "which": "the defect's own Ge", "neighbours_in_r²SCAN": "6 O at 1.84 to 1.98 Å", "Bader_charge_in_r²SCAN_e": 2.46, "against": "the line of Ge_In(+1) in the same crystal", "shift_eV": {"r²SCAN": -0.45, "HSE06": -0.46, "PBEsol": -0.43}, "agreement_between_methods": "The three methods agree on the sign. They span 0.03 eV, or 7% of their mean size.", "parts_in_r²SCAN_eV": {"initial_state": -0.46, "screening": 0.01}, "alignment_and_images_included_in_r²SCAN_eV": -0.25, "reference_sites_in_r²SCAN": [{"neighbours": "6 O at 1.95 Å", "Bader_charge_e": 2.45}]}, {"line": "O 1s", "atom": "O4", "which": "the O whose bonds the defect changes most, or one of several such, which is on or near a site of its own, 1.9 Å from the nearest part of the defect", "neighbours_in_r²SCAN": "1 Ge at 1.94 Å and 3 In at 2.18 to 2.29 Å", "Bader_charge_in_r²SCAN_e": -1.29, "against": "the line of O in the perfect crystal", "shift_eV": {"r²SCAN": 0.39, "HSE06": 0.4, "PBEsol": 0.36}, "agreement_between_methods": "The three methods agree on the sign. They span 0.04 eV, or 10% of their mean size.", "parts_in_r²SCAN_eV": {"initial_state": 0.37, "screening": 0.02}, "alignment_and_images_included_in_r²SCAN_eV": -0.04, "reference_sites_in_r²SCAN": [{"neighbours": "4 In at 2.13 to 2.23 Å", "Bader_charge_e": -1.29}]}], "structure_in_r²SCAN": {"shape": "One F lies between the sites, with 4 In at 2.17 to 2.68 Å and 6 O at 2.43 to 2.71 Å. One Ge lies on a 6-fold site of In, with 6 O at 1.84 to 1.98 Å. Those two atoms are 4.08 Å apart. The site of In that holds Ge is of kind 1 of 2, which has 6 O at 2.18 Å in the perfect crystal.", "largest_force_eV_per_Å": 0.03, "triplet_above_the_closed_shell_at_this_structure_and_k_point_eV": 2.29, "nearest_and_most_shifted_atoms": {"columns": "atom, x, y and z (Å from the defect's middle), Bader charge (e), and initial-state shift (eV; F 1s, Ge 2p, In 3d and O 1s) from its own site in the perfect crystal, or for one of the defect's own atoms from its reference", "rows": ["F1 0.784 1.714 -0.782 -0.80 -1.89", "Ge2 -0.784 -1.714 0.782 +2.46 -0.46", "O3 -0.106 -0.569 -0.492 -1.29 -0.27", "O4 -1.564 -2.966 2.039 -1.29 +0.37", "O5 0.499 -2.998 0.014 -1.29 +0.18", "O6 0.489 -0.878 2.045 -1.29 +0.25", "O7 -2.065 -0.446 1.602 -1.29 +0.25", "O8 -2.061 -2.538 -0.488 -1.29 +0.25", "In9 1.751 0.526 0.749 +1.99 -0.03", "In10 -0.762 0.885 -2.065 +2.00 -0.07", "In11 2.088 3.328 -1.708 +1.98 -0.14", "O12 0.592 2.548 -3.059 -1.27 -0.62", "O13 3.088 2.037 -0.068 -1.28 -0.54", "O14 -1.815 1.977 -0.567 -1.28 -0.13", "O15 0.689 2.007 1.841 -1.28 +0.03", "In16 -0.716 3.332 0.741 +1.96 +0.13", "In17 -0.785 3.426 -4.346 +1.94 -0.23"]}, "references": {"F_O(+1)": "One F lies on a 4-fold site of O, with 4 In at 2.23 to 2.42 Å and 5 O at 2.75 to 2.84 Å.", "Ge_In(+1)": "One Ge lies on a 6-fold site of In, with 6 O at 1.95 Å. The site of In that holds Ge is of kind 1 of 2, which has 6 O at 2.18 Å in the perfect crystal."}, "primitive_cell_Å": ["5.0785 5.0785 5.0785", "5.0785 -5.0785 -5.0785", "-5.0785 5.0785 -5.0785"], "supercell_matrix": [[-1, 1, 0], [-1, -1, -2], [-1, -2, -1]], "nearest_image_Å": 14.4}, "run_times": ["r²SCAN relaxation in VASP, with core levels and a triplet's single point, 3 runs (160 to 161 atoms): 873 to 1,170 s each on 16 vCPUs (AMD EPYC, Intel Xeon).", "r²SCAN relaxation of the perfect cell in VASP, with core levels (160 atoms): 517 s on 16 vCPUs (AMD EPYC).", "r²SCAN single point in VASP, and its Bader charges in critic2, 4 runs (160 to 161 atoms): 509 to 1,088 s each on 16 vCPUs (AMD EPYC, Intel Xeon).", "r²SCAN single points without a core hole and with each, in VASP, from a semilocal warm-up, 4 runs (160 to 161 atoms): 699 to 1,764 s each on 16 vCPUs (AMD EPYC, Intel Xeon).", "HSE06 single point without a core hole, in VASP, from a semilocal warm-up, 4 runs (160 to 161 atoms): 2,086 to 2,652 s each on 16 vCPUs (AMD EPYC, Intel Xeon).", "HSE06 single point with a core hole, in VASP, from a semilocal warm-up, 6 runs (160 to 161 atoms): 1,771 to 2,785 s each on 16 vCPUs (AMD EPYC, Intel Xeon).", "PBEsol single points without a core hole and with each, in VASP, from a semilocal warm-up, 4 runs (160 to 161 atoms): 337 to 1,734 s each on 16 vCPUs (AMD EPYC).", "PBEsol single point without a core hole, in VASP, from a semilocal warm-up (160 atoms): 293 s on 16 vCPUs (Intel Xeon)."]}